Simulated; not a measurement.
{"molecule": "RuOF2", "what": "The cross section and rate for the ionisation of difluorooxoruthenium by electrons, with its polarisability, in the gas", "formula": "F2ORu", "about": "Each species is calculated as one molecule in vacuum, in its lowest form found. Molecules are chosen to fill series, and some have never been made.", "series": ["The ions of MOF2, in the gas", "The ions of Ru(O)X2, in the gas", "The ions of RuOₙF2, in the gas", "The ions of RuOFₙ, in the gas"], "method": {"structure": "The lowest form found of the neutral, a singlet, from starts that the learned potential OrbMol-v2 proposed. It was relaxed in ωB97X-D3(BJ), in PySCF.", "cross_section": "The binary-encounter-Bethe (BEB) model of Kim and Rudd (Phys. Rev. A 50, 3954), a formula with no fitted constant, on the binding and kinetic energies of Hartree–Fock orbitals from PySCF 2.15.1. Those are in def2-TZVP. The level with the largest share (77%) of the orbital that ωB97X-D3(BJ)'s ion lacks is moved to ωB97M-V's vertical ionisation energy, as is any that lies above that, and the others keep Hartree–Fock's energies, which are often too deep. The rates depend strongly on those levels, so they're rougher than the peak. It's the total over all the ions that a collision gives, but leaves out excitation followed by autoionisation. Orbitals of like energies are listed together. Atoms beyond Ne have that basis uncontracted, and SBKJC core potentials, after Huo and Kim (Chem. Phys. Lett. 319, 576). Ionisation from those cores is left out.", "on_G₀W₀'s_levels": "The same sum, on ωB97X-D3(BJ)'s orbitals in that basis, with their binding energies from PySCF's G₀W₀ (density-fitted, by analytic continuation), and with no level moved. Each estimates a band of the photoelectron spectrum, without spin–orbit coupling, though beyond about 20 eV a real band often breaks up into satellites. Levels that DFT puts deeper than 40 eV only keep DFT's energies, and are marked so. A level's make-up is Löwdin's, in the free atoms' orbitals. Each spin has levels of its own, which only roughly stand for the ion's multiplets.", "dipole_and_polarisability": "ωB97M-V without its VV10 term, in PySCF, with all electrons in x2c-TZVPPall and diffuse functions. The polarisability is the electronic part alone, from the dipole in small static fields."}, "checks_against_measurements": ["On 1 measured peak cross section of a transition metal's compound, BEB on Hartree–Fock's levels is off by 0.30 Å² (2.0%), but that is too few to judge. BEB on G₀W₀'s levels is off by 9.7%.", "The rates, and the cross sections away from the peak, aren't checked.", "On 23 measured first photoelectron bands of transition metals' compounds (mostly closed shells), G₀W₀ is off by a mean of 0.25 eV (2.6%) and at most 0.7 eV, which passes the limit of 5% that was set beforehand. Their deeper levels aren't checked.", "On 16 measured polarisabilities (of hydrides, halides, three metallocenes and OsO4), ωB97M-V is off by a mean of 0.31 Å³ (3.6%), which passes the limit of 6% that was set beforehand, as do its trends. It had no case like this one, so this counts as unchecked."], "doubts": ["Some of these results are doubtful; see the notes after them."], "vertical_ionisation_energy_eV": {"ωB97M-V": 10.87, "PBE0-D3(BJ)": 10.66, "r²SCAN-D4": 10.31, "B2GP-PLYP-D3(BJ)": 11.14, "CCSD(T)": 10.75}, "Hartree–Fock_orbitals_[binding_eV,kinetic_eV,electrons]": [[13.4, 75.2, 2, "moved to the ionisation energy"], [14.1, 85.5, 2], [15.9, 70.7, 2], [16.3, 78.5, 2], [16.7, 82.9, 2], [17.1, 78.5, 2], [17.8, 75.3, 2], [18.2, 74.1, 2], [19.1, 70.1, 2], [19.7, 70.8, 4], [36.4, 85.6, 2], [41.9, 106.0, 4], [64.9, 60.8, 4], [66.6, 59.3, 2], [92.9, 37.5, 2], [562.7, 794.6, 2], [714.8, 1013.4, 4]], "BEB_cross_section_Å²": {"12 eV": 0.0687, "15 eV": 0.286, "20 eV": 1.14, "30 eV": 3.34, "50 eV": 5.64, "70 eV": 6.6, "100 eV": 7.06, "200 eV": 6.48, "500 eV": 4.29, "1000 eV": 2.73}, "its_peak": {"eV": 112, "Å²": 7.09}, "BEB_rate_coefficient_for_Maxwellian_electrons_m³_per_s": {"kT = 2 eV": {"value": 4.8e-17, "with_the_methods'_highest_and_lowest_ionisation_energies": [4.3e-17, 6.4e-17]}, "kT = 3 eV": {"value": 5.2e-16, "with_the_methods'_highest_and_lowest_ionisation_energies": [4.8e-16, 6.1e-16]}, "kT = 5 eV": {"value": 4.6e-15, "with_the_methods'_highest_and_lowest_ionisation_energies": [4.4e-15, 4.9e-15]}, "kT = 10 eV": {"value": 3.2e-14, "with_the_methods'_highest_and_lowest_ionisation_energies": [3.2e-14, 3.3e-14]}}, "on_G₀W₀'s_levels": {"G₀W₀_levels_[binding_eV,kinetic_eV,electrons,make-up]": [[10.7, 71.2, 2, "68% Ru 4d"], [10.9, 84.0, 2, "71% Ru 4d, 28% F 2p"], [14.3, 84.6, 2, "86% F 2p"], [14.7, 79.2, 6, "72% F 2p, 26% O 2p"], [15.3, 75.5, 2, "71% F 2p, 28% Ru 4d"], [15.9, 80.0, 2, "74% F 2p"], [16.6, 63.4, 2, "45% O 2p, 39% Ru 4d"], [17.4, 71.3, 2, "42% O 2p, 31% Ru 4d"], [17.6, 70.4, 2, "34% F 2p, 34% Ru 4d"], [31.1, 87.9, 2, "82% O 2s"], [35.8, 107.3, 4, "92% F 2s"], [56.4, 60.7, 4, "99% Ru 4p", "DFT's"], [58.8, 59.6, 2, "95% Ru 4p", "DFT's"], [80.7, 37.6, 2, "97% Ru 4s", "DFT's"], [526.6, 793.8, 2, "100% O 1s", "DFT's"], [673.5, 1012.9, 4, "100% F 1s", "DFT's"]], "BEB_cross_section_Å²": {"12 eV": 0.146, "15 eV": 0.566, "20 eV": 2.12, "30 eV": 4.73, "50 eV": 7.31, "70 eV": 8.32, "100 eV": 8.72, "200 eV": 7.8, "500 eV": 5.06, "1000 eV": 3.2}, "its_peak": {"eV": 104, "Å²": 8.73}, "BEB_rate_coefficient_for_Maxwellian_electrons_m³_per_s": {"kT = 2 eV": 9.7e-17, "kT = 3 eV": 9.6e-16, "kT = 5 eV": 7.6e-15, "kT = 10 eV": 4.6e-14}, "agreement": "Its first level, at 10.72 eV, is 2% below ωB97M-V's vertical ionisation energy without its spin–orbit shift. Its peak is 23% above that on Hartree–Fock's levels, and its rate at kT = 3 eV is 87% above theirs."}, "in_ωB97M-V": {"dipole_moment_D": 2.05, "mean_polarisability_Å³": 5.57}, "atoms_in_ωB97X-D3(BJ)_Å": "Ru 0.000 0.000 0.000; O 0.576 1.131 0.950; F -0.042 -1.826 0.239; F -0.808 0.148 -1.649", "notes_on_the_results": {"doubts": ["In the reference determinant of B2GP-PLYP-D3(BJ), RuOF2⁺ at the neutral's structure is a mixture of spins (⟨S²⟩ is 1.04, against 0.75 for a pure doublet), which makes B2GP-PLYP-D3(BJ) less sure."]}, "run_times": ["ωB97X-D3(BJ) relaxations of a neutral species, with its vibrations, and its single points in four functionals and with spin–orbit coupling, and its ions at that structure, its Hartree–Fock orbitals and its dipole in small fields, in PySCF (4 atoms): 875 s on 4 vCPUs (AMD EPYC).", "ωB97X-D3(BJ) single points of a neutral and its cation, with the neutral's Hartree–Fock orbitals and G0W0 levels, in PySCF (4 atoms): 86 s on 4 vCPUs (AMD EPYC)."]}